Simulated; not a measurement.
{"film": "amorphous In–Ga–Zn oxide (In:Ga:Zn = 2:1:1)", "defect": "an oxygen vacancy", "method": "Plane-wave PAW DFT in VASP 6.6.1, with the potentials In_d, Ga_d_GW, Zn, O and H, at 450 eV, in a periodic amorphous cell of about 72 metal atoms, made self-consistent at the one k-point (¼, ¼, ¼). Each run begins with a rough one in PBEsol, which in a charged cell gives a BRMIX warning, as it starts from neutral atoms. Every run is a single point at a structure that r²SCAN relaxed in our DFT code, in a cell that a learned potential had quenched. A defect's structure is a minimum from a search about one site. It needn't be the lowest there, nor its charge the stable one. The cell has one defect for about 100 O, and a uniform background cancels any charge. Its O are matched to the perfect film's by the least movement, which also names any vacant site, and a distance from the defect is from the nearest of that site and its H. r²SCAN and LAK are meta-GGAs, and HSE06 is a screened hybrid. A quadrupole coupling, as NMR sees it, is C_Q = eQV_zz/h, where V_zz is the largest principal value in size of the electric field gradient at the nucleus, with the atoms at rest and no spin. η is that tensor's asymmetry, from 0 to 1, and near 1 the sign of C_Q means little. Q is 2.85783 for ²H, −25.58 for ¹⁷O, 772 for ¹¹⁵In, 107 for ⁷¹Ga and 122 for ⁶⁷Zn, in mb (Pyykkö, Mol. Phys. 116, 1328, 2018), the last good to 8%. The cores are frozen, so their polarisation is left out. The atoms described are any H, any hydroxyl's O, the nearest metal to any H on metal and, where electrons are trapped, the nearby metal or pair of metals whose spheres gain most s electrons in r²SCAN. Beside an H, those must also match the metals that hold the electrons in our DFT code. If that leaves no O or no metal, the most changed one is added, which is that within 4 Å whose 1s level the defect moves most, up or down. In, Ga and Zn count as bonded to O within 2.65, 2.35 and 2.5 Å, and to H within 2.45, 2.2 and 2.25, and H to O within 1.3.", "film's_making": "The film is modelled by 8 cubic, periodic and stoichiometric cells of 171 atoms, with no surface and no hydrogen of their own. A learned potential cooled each from a melt, at 10 K/ps from 1,900 to 700 K, at no pressure. r²SCAN relaxed the cells to zero pressure, though a cube keeps a shear stress of about 1 GPa, and aged them: it put a vacancy (neutral, and +2) or a proton at each O, or a hydride beside each metal atom, relaxed, undid that and relaxed again, and kept any form that was over 0.04 eV lower with no O–O or metal–metal bond. A wider search can still find lower ones. A sputtered or ALD film isn't made so, and its structure may differ.", "known_errors": "Against PySCF's r²SCAN with all electrons in 11 small molecules, the gradients at In, Ga and Zn were on average 10 to 12% too small with the usual potentials, and 2 to 4% with semicore ones, which free the next s and p shells. With either they were about 4% too small at O, and 3% too large at H. In four cells of amorphous InGaZnO₄, semicore potentials raised In's by 10%, Ga's by 9% and Zn's by 4%. No value here is corrected for that. In five defects' cells with the usual potentials, a cutoff of 600 eV or four k-points moved an element's in r²SCAN by under 1% on average. No larger cell was tried, and no second code has repeated a film.", "lab_check": "Against seven measured couplings of Zn, Ga and O in crystalline oxides and hydroxides, r²SCAN's median miss was 20%, which misses our bar of 15%, LAK's 20% and HSE06's 18%. r²SCAN's were 20 to 26% too small at three Ga, 43% at the one Zn, and up to 17% too large at three O. With semicore potentials, which we tried afterwards, its median miss was 18%. We found none at In or H, or in a film.", "series": "Quadrupole couplings: oxygen vacancies in amorphous In–Ga–Zn oxide (In:Ga:Zn = 2:1:1)", "cell": {"name": "cell 3, site 146", "atoms_with_no_defect": "In36 Ga18 Zn18 O99", "side_Å": 13.0, "film's_density_g/cm³": 6.1}, "charge": "0", "metals_about_the_vacant_site_in_the_perfect_film": "InGaZn", "atoms_within_4_Å_of_the_defect_or_described_below,_by_their_numbers_in_this_cell,_xyz_in_Å": "the vacant site: 0.00 0.00 0.00; Zn 64: 1.53 0.14 0.20; Ga 46: -0.40 -0.62 1.50; In 4: -0.49 1.99 -0.30; O 102: -1.21 -2.25 -0.05; O 161: -2.44 1.48 -0.09; Ga 44: -0.92 -2.04 -1.86; O 90: 2.55 -1.28 -0.66; O 136: -0.49 1.60 -2.44; O 128: 0.83 -2.12 1.95; O 159: -2.15 -0.88 2.01; O 112: -0.02 2.57 1.76; O 83: 0.34 -1.27 -2.98; O 141: 0.15 0.16 3.27; O 147: 1.42 2.96 -0.70; O 135: 3.18 1.02 0.65; Zn 70: 2.05 -2.79 0.43; O 76: -2.43 -1.10 -2.48; O 84: 2.59 1.06 -2.35; Zn 62: -3.41 0.46 -1.44; Ga 42: 1.18 1.89 -3.15; Zn 56: -0.41 -3.65 1.21; In 9: 2.48 -1.10 -2.81; Zn 66: -1.65 0.50 -3.57; In 18: -3.42 -1.91 0.61", "nuclei": [{"nucleus": "¹⁷O of atom 159", "is": "the most changed O within 4 Å", "neighbours_(and_how_many_O_each_metal_has)": "Ga at 1.84 Å (3 O), In at 2.13 Å (6 O), In at 2.15 Å (6 O)", "from_the_defect_Å": 3.07, "in_the_perfect_film": "Ga at 1.87 Å (5 O), In at 2.21 Å (6 O), In at 2.24 Å (6 O), Zn at 2.26 Å (4 O)", "moved_from_there_Å": 0.46, "in_the_perfect_film_in_r²SCAN": {"C_Q_MHz": 2.28, "η": 0.69}, "C_Q_MHz": {"r²SCAN": 3.63, "LAK": -3.36, "HSE06": 3.95}, "η": {"r²SCAN": 0.97, "LAK": 0.95, "HSE06": 0.91}}, {"nucleus": "⁶⁷Zn of atom 64", "is": "a metal with a share of the trapped electrons", "neighbours": "O at 1.92 and 1.95 Å; nearest metal Ga at 2.45 Å", "from_the_defect_Å": 1.55, "in_the_perfect_film": "O at 1.86, 1.91, 1.98 and 2.11 Å; nearest metal Zn at 2.72 Å", "moved_from_there_Å": 0.61, "s_electrons_gained_in_r²SCAN": 0.1, "in_the_perfect_film_in_r²SCAN": {"C_Q_MHz": -26.0, "η": 0.9}, "C_Q_MHz": {"r²SCAN": 44.8, "LAK": 45.9, "HSE06": 45.9}, "η": {"r²SCAN": 0.45, "LAK": 0.47, "HSE06": 0.5}}, {"nucleus": "⁷¹Ga of atom 46", "is": "a metal with a share of the trapped electrons", "neighbours": "O at 1.84, 1.98 and 2.01 Å; nearest metal Zn at 2.45 Å", "from_the_defect_Å": 1.68, "in_the_perfect_film": "O at 1.84, 1.87, 1.92, 1.99 and 2.21 Å; nearest metal Zn at 2.94 Å", "moved_from_there_Å": 0.3, "s_electrons_gained_in_r²SCAN": 0.09, "in_the_perfect_film_in_r²SCAN": {"C_Q_MHz": -18.6, "η": 0.78}, "C_Q_MHz": {"r²SCAN": -26.6, "LAK": -27.6, "HSE06": -27.3}, "η": {"r²SCAN": 0.46, "LAK": 0.48, "HSE06": 0.48}}], "other_atoms_within_4_Å": {"columns": "the atom (and its neighbours), its distance from the defect in Å, C_Q in MHz in the perfect film in r²SCAN, the same here in r²SCAN, LAK and HSE06, and η here in r²SCAN", "rows": ["In 4 (5 O, was 6 O) 2.07 -118 -199 -195 -207 0.98", "O 102 (InGaZn, was InGa2Zn) 2.56 3.43 -3.83 -3.74 -3.93 0.58", "O 161 (InGaZn) 2.86 3.73 4.60 4.31 4.77 0.34", "Ga 44 (4 O) 2.91 26.5 23.9 23.8 24.7 0.68", "O 90 (InZn3) 2.93 -1.81 -2.13 -2.01 -2.20 0.52", "O 136 (InGaZn) 2.96 3.47 4.09 3.83 4.26 0.24", "O 128 (InGaZn2) 3.00 3.04 2.46 2.36 2.63 0.24", "O 112 (In4) 3.12 2.43 2.54 2.44 2.61 0.40", "O 83 (In2Ga, was In2Ga2) 3.26 -3.75 -4.08 -3.92 -4.19 0.87", "O 141 (In3Ga) 3.28 -2.54 -2.28 -2.18 -2.39 0.62", "O 147 (In4) 3.35 -1.22 -1.02 -0.95 -1.05 0.54", "O 135 (InGaZn2) 3.40 -3.04 -2.28 -2.18 -2.34 0.59", "Zn 70 (4 O) 3.49 22.1 22.5 22.9 23.0 0.31", "O 76 (GaZn3) 3.64 3.71 3.83 3.71 3.90 0.20", "O 84 (In2Ga, was In2GaZn) 3.66 3.05 4.59 4.37 4.75 0.56", "Zn 62 (4 O) 3.73 27.0 27.7 28.0 28.2 0.74", "Ga 42 (4 O) 3.86 -18.0 19.2 19.4 19.9 0.90", "Zn 56 (4 O, was 5 O) 3.87 -23.7 -22.9 -23.3 -23.7 0.34", "In 9 (6 O) 3.91 143 97 97 103 0.04", "Zn 66 (4 O) 3.96 -24.2 -22.5 -22.9 -23.5 0.43", "In 18 (6 O) 3.97 197 209 208 221 0.45"]}, "run_times": ["r²SCAN ground state, with core levels and field gradients, in VASP, 2 runs (170 to 171 atoms): 620 to 623 s each on 16 vCPUs (AMD EPYC, Intel Xeon).", "LAK ground state, with core levels and field gradients, in VASP (170 atoms): 851 s on 16 vCPUs (AMD EPYC).", "HSE06 ground state, with core levels and field gradients, in VASP (170 atoms): 3,632 s on 16 vCPUs (Intel Xeon)."]}